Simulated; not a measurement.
{"formula": "Ba2Ag3In5", "space_group": "Ibam", "property": "Bader charges", "method": {"name": "r²SCAN, with Bader's analysis of the density", "program": "our DFT code", "known_error": "In our tests on over 100 crystals, our DFT code's and VASP's mean charges of an element differed by 0.01 e in the median, and by about 0.3 e at most, in perchlorates, where our DFT code's match a calculation with all the electrons."}, "notes": ["Sites are numbered by element in the order of the structure's list, and are given only where an element's atoms differ by 0.05 e or more.", "A Bader charge is not an oxidation state: in a salt it's usually smaller, and in an alloy it also counts how the atoms share the space.", "Our own script averages the atoms' charges, and gives any maximum of the density on a bond between two like atoms of a non-metal or metalloid to those atoms.", "Electrons between the atoms, as in an electride, count as an atom's unless the density has a maximum there."], "structure": {"cell": {"a": 11.918, "b": 13.58, "c": 6.816}, "sites": [["Ba", "8j", 0.2471, 0.1275, 0], ["Ag", "4a", 0, 0, 0.25], ["Ag", "8j", 0.1336, 0.3785, 0], ["In", "4b", 0.5, 0, 0.25], ["In", "8g", 0, 0.2568, 0.25], ["In", "8j", 0.1317, 0.8801, 0]], "relaxed_in": "r²SCAN", "starting_structure": "a calculated one from the Alexandria database"}, "values": {"mean_charges_e": {"Ba": 1.27, "Ag": -0.63, "In": -0.13}, "charges_of_unlike_sites_e": {"Ag1": -0.49, "Ag2": -0.69, "In1": 0.03, "In2": -0.15, "In3": -0.2}, "mean_basin_volumes_Å3": {"Ba": 28.8, "Ag": 26.6, "In": 27.7}}, "ground_state": {"method": "r²SCAN", "program": "our DFT code", "energy_above_hull_meV_per_atom": 18, "magnetic_order": "none"}, "run_times": {"this_property": ["Our DFT code, r²SCAN single point with Bader charges (20 atoms, 192 k-points): 29 s on 16 vCPUs (AMD EPYC)."]}}